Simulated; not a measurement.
{"material": "perovskite SrTiO₃ with 4 Ba for Sr in 8 formula units, with its cations in a quasi-random order, as a (111) film clamped to the lattice of SrRuO₃", "wanted": "its permittivity, soft modes and gap, as a capacitor's dielectric", "series": ["perovskite SrTiO₃ with 4 Ba for Sr in 8 formula units, with its cations in a quasi-random order, as a (hkl) film clamped to the lattice of SrRuO₃: the film's plane changes", "perovskite SrTiO₃ with n times 1 Ba for Sr, with its cations in a quasi-random order, as a (111) film clamped to the lattice of SrRuO₃: the share changes", "perovskite SrTiO₃ with 4 M for Sr in 8 formula units, with its cations in a quasi-random order, as a (111) film clamped to the lattice of SrRuO₃: M changes"], "method": "Plane-wave PAW DFT in VASP 6.6.1 (a patched build, r10), at 0 K and without spin, in a neutral periodic cell, Sr₄Ba₄Ti₈O₂₄. It has a cutoff of 600 eV, mostly the GW potentials, a correction for Pulay stress, and 8 k-points, moved a quarter of a step off Γ. Its cations' order is the one in that cell whose pair correlations are nearest to a random alloy's. The learned potential PET-MAD searched for distortions from 33 shaken starts, and PBEsol relaxed its lowest minimum. As the cell repeats, its added Ba atoms form an endless network of sites under 4 Å apart. Each functional relaxed the atoms and the lattice itself, and went on downhill wherever a vibration at Γ was unstable, alone or with a strain, whose stiffness was taken from the learned potential. So only distortions with this cell's period were tried. The film is a bulk cell with no surfaces, which can stretch and shear out of its plane. Its strain is counted from the stress-free cell's lattice in the same functional, made cubic at its own volume, and is positive in tension. The electrode gives only its lattice, which is relaxed in that functional without spin. The misfit is between the two crystals' lattices, each averaged to its ideal phase's symmetry. Force constants are by central differences: along all 117 directions in PBEsol, and along the soft and polar ones (14 in r²SCAN+rVV10 and 16 in the LDA) in the others, with PBEsol's between the rest. Optical permittivities and Born charges are by perturbation theory, which VASP doesn't have for meta-GGAs. So each permittivity that is labelled r²SCAN+rVV10 has that functional's structure and forces, but PBEsol's optical part and Born charges on that structure. For fields of 1 MV/cm, the atoms are relaxed at fixed strain under the field's forces on their zero-field Born charges, with the symmetry that the field leaves. Gaps are on a finer mesh through Γ. A hybrid's is for the r²SCAN+rVV10 structure, as PBEsol's gap there plus the hybrid's change from it on a coarse mesh. The dielectric-dependent hybrid is PBE0 with its share of exact exchange set to 1 over PBEsol's mean optical permittivity there.", "definitions": "Permittivities are relative and at fixed strain, for one domain with classical ions at 0 K, and have no part from moving walls, hopping defects or carriers. a, b and c are the conventional axes of the ideal perovskite structure, as this cell deforms them. Where it shears them, values along a, b and c are along the three perpendicular directions that lie nearest to them. A mean is a third of the trace. A numerical range is for every force constant being 0.1 eV/Å² stiffer or softer, and a permittivity is given as over a value where a direction that carries a dipole is too flat to resolve. The permittivity between two fields is the change in electric displacement over the change in field, each applied to the relaxed cell. An axis's soft mode is the lowest transverse vibration that gives at least a tenth of the ions' permittivity along it, or else the one that gives most. Where several give about a tenth, a slight change in the forces can change which that is. Even with no strain, a film's plane can split equal vibrations, and so their share. A negative frequency is an imaginary one. A polar distortion is one that allows a polarisation which the ions on their ideal sites wouldn't, and may be only a dopant's off-centring. Shifts are from the nearest ideal sites, less the anions' mean shift. Their polarisation has no part from the electrons, and includes that of the atoms that move around a dopant or vacancy, which isn't ferroelectricity. Space groups hold within 0.012 Å, and coordinations are Hoppe's effective ones. A cell's framework is the bonds of the cations on Ti's sites, up to 1.3 times each one's mean length. The cell counts as its phase while it keeps most of the ideal framework's bonds, gains few others, and keeps roughly its shape, so it may be tilted, distorted, or rebuilt around a dopant.", "known_errors": ["Against measurements, where the first method is judged by marks that were set beforehand. In these checks alone, a cell with any polar distortion counts as having a 1/ε of 0, since none of the measured crystals is ferroelectric.", "1/ε of titanates and KTaO₃ at room temperature, in r²SCAN+rVV10, PBEsol and the LDA: 5 values are off by a mean 46%, 61% and 32%, or with signs −43%, −61% and −12% (mark 20%). That misses. Scored again afterwards, with each polar cell's own permittivity: 5 values are off by a mean 36%, 42% and 32%, or with signs −33%, −41% and −12%.", "1/ε of rutile, titanates and BaZrO₃ under 50 K, in r²SCAN+rVV10, PBEsol and the LDA: 6 values are off by a mean 32%, 49% and 31%, or with signs −27%, −49% and −2.7% (mark 20%). That misses.", "1/ε between undoped oxides or their axes, in r²SCAN+rVV10, PBEsol and the LDA: 20 changes are off by 23%, 24% and 26% of their mean size (mark 50%); the sign is right in 20, 20 and 20 of 20 (mark 80%). That passes. Scored again afterwards, with each polar cell's own permittivity: 20 changes are off by 24%, 26% and 26% of their mean size; the sign is right in 20, 19 and 20 of 20.", "1/ε with doping or alloying, in rutile, perovskites and MgO, where Al in rutile has only a sign, in r²SCAN+rVV10, PBEsol and the LDA: 7 changes are off by 132%, 122% and 136% of their mean size (mark 50%); the sign is right in 8, 5 and 7 of 10 (mark 80%). That misses. Scored again afterwards, with each polar cell's own permittivity: 7 changes are off by 62%, 72% and 63% of their mean size; the sign is right in 8, 6 and 7 of 10.", "Whether a crystal, alloy or strained film is ferroelectric when cold, in r²SCAN+rVV10, PBEsol and the LDA: it's right in 17, 15 and 17 of 19 (mark 80%). That passes.", "Anatase's soft mode under strain, with no measurement on strained rutile, in r²SCAN+rVV10, PBEsol and the LDA: 3 changes are off by 113%, 121% and 62% of their mean size (mark 50%); the sign is right in 3, 3 and 3 of 3 (mark 100%). That misses.", "SrTiO₃'s permittivity between ±1 MV/cm at room temperature, from a fit that is probably extrapolated, and which of two directions in rutile a field lowers more, in r²SCAN+rVV10, PBEsol and the LDA: 1 value is off by 39%, 54% and 17%, or with signs 39%, 54% and 17% (mark 30%); the sign is right in 1, 1 and 1 of 1 (mark 100%). That misses.", "Undoped oxides' soft modes at room temperature, in r²SCAN+rVV10, PBEsol and the LDA: 11 values are off by a mean 17%, 27% and 15%, or with signs −14%, −27% and −9% (mark 15%). That misses.", "Lattice constants from rutile to RuO₂, IrO₂ and SnO₂, in r²SCAN+rVV10, PBEsol and the LDA: 6 changes are off by 10%, 17% and 16% of their mean size (mark 20%); the sign is right in 6, 6 and 6 of 6 (mark 100%). That passes.", "Undoped oxides' lattice constants at room temperature, in r²SCAN+rVV10, PBEsol and the LDA: 12 values are off by a mean 0.2%, 0.3% and 1.2%, or with signs −0.2%, −0.3% and −1.2% (mark 0.5%). That passes.", "Undoped oxides' optical permittivity, which for the first method is PBEsol's on its structure, in r²SCAN+rVV10, PBEsol and the LDA: 7 values are off by a mean 15%, 16% and 15%, or with signs 15%, 16% and 15% (mark 10%). That misses.", "Undoped oxides' gaps, mostly optical ones, in HSE06, the dielectric-dependent hybrid, r²SCAN+rVV10, PBEsol and the LDA: 18 values are off by a mean 8%, 6%, 29%, 42% and 40%, or with signs −2.6%, 3.0%, −29%, −42% and −40% (mark 10%); 11 changes are off by 38%, 20%, 38%, 48% and 43% of their mean size (mark 50%); the sign is right in 10, 11, 10, 9 and 10 of 11 (mark 80%). That passes.", "Undoped SrTiO₃ is slightly ferroelectric here in r²SCAN+rVV10 and PBEsol, but not in the LDA, so a change that undoes this can raise its permittivity. The real crystal isn't polar even when cold, because of its ions' quantum motion, which is left out here.", "A ferroelectric cell's permittivity is that of one frozen domain. So a dopant or strain that makes it more polar can lower it here, and yet raise it at room temperature, by bringing the Curie point nearer. No such permittivity has a check against measurements.", "A finer k-mesh moved a soft mode's force constant by up to 0.1 eV/Å² in rutile, anatase and SrTiO₃, which is about 3% of a permittivity of 100, and 30% of one of 1,000. Equivalent axes can differ by as much. Four cases were repeated whole on finer meshes, which moved their gaps by under 1%.", "In the first 63 repeats in Quantum ESPRESSO, with other potentials, PBEsol's 1/ε differed by a median 3%. Soft crystals differed more: KTaO₃'s permittivity was about 330 here and 2,500 there, and BaO's 109 and 75.", "A doped cell is one arrangement, and not an average over them. So the arrangement, and the cell's shape, can decide the sign of a change, and of a trend with the share.", "The learned potential slightly favours polar forms. Of the first 135 cells that were searched again from another seed, two ended lower, by 1 and 4 meV per formula unit. "], "doubts": ["Some of these results are doubtful; see the notes after them."], "static_permittivity_normal_to_the_film": {"r²SCAN+rVV10": 87.7, "PBEsol": 89.9, "LDA": 318}, "static_permittivity_along_a_b_c": {"r²SCAN+rVV10": [127, 127, 124], "PBEsol": [130, 130, 127], "LDA": [352, 352, 377]}, "mean_static_permittivity": {"r²SCAN+rVV10": 126, "PBEsol": 129, "LDA": 360}, "principal_static_permittivities": {"r²SCAN+rVV10": [87.7, 144, 146], "PBEsol": [89.8, 149, 149], "LDA": [318, 358, 405]}, "optical_permittivity_along_a_b_c": {"PBEsol on the r²SCAN+rVV10 structure": [6.23, 6.23, 6.23], "PBEsol": [6.21, 6.21, 6.22], "LDA": [6.44, 6.44, 6.43]}, "normal to the film": {"static_permittivity's_numerical_range": {"r²SCAN+rVV10": [84.9, 90.8], "PBEsol": [86.7, 93.3], "LDA": [283, 362]}, "permittivity_between_fields_of_±1_MV_per_cm": {"r²SCAN+rVV10": 353, "PBEsol": 368, "LDA": 303}, "polarisation_gained_in_each_field_uC_per_cm2": {"r²SCAN+rVV10": [6.05, 56.36], "PBEsol": [6.24, 58.68], "LDA": [12.25, 41.31]}, "energy_stored_in_each_field_J_per_cm3": {"r²SCAN+rVV10": [2.86, 2.66], "PBEsol": [2.91, 2.58], "LDA": [4.97, 4.91]}}, "soft_mode_along_a_b_c_per_cm": {"r²SCAN+rVV10": [140, 140, 107], "PBEsol": [136, 136, 97], "LDA": [80, 80, 74]}, "its_share_of_the_ions'_permittivity": {"r²SCAN+rVV10": [0.36, 0.36, 0.21], "PBEsol": [0.3, 0.3, 0.21], "LDA": [0.32, 0.32, 0.77]}, "the_cell's_lowest_and_highest_optical_vibration_per_cm": {"PBEsol": [97, 811]}, "gap_eV": {"r²SCAN+rVV10": 2.44, "PBEsol": 2.05, "LDA": 1.88, "HSE06": 3.55, "dielectric-dependent hybrid": 3.49}, "dielectric-dependent_hybrid's_share_of_exact_exchange": 0.161, "space_group": {"r²SCAN+rVV10": "Cc, with a polar distortion", "PBEsol": "Cc, with a polar distortion", "LDA": "Cc, with a polar distortion"}, "a_b_c_A": {"r²SCAN+rVV10": [3.93, 3.93, 3.932], "PBEsol": [3.921, 3.921, 3.924], "LDA": [3.883, 3.883, 3.885]}, "angles_deg": {"r²SCAN+rVV10": [89.4, 89.4, 89.4], "PBEsol": [89.3, 89.3, 89.4], "LDA": [89.4, 89.4, 89.4]}, "volume_per_formula_unit_A3": {"r²SCAN+rVV10": 60.73, "PBEsol": 60.32, "LDA": 58.58}, "mean_polar_shift_of_Ti_along_a_b_c_A": {"r²SCAN+rVV10": [0.063, 0.063, 0.066], "PBEsol": [0.065, 0.065, 0.069], "LDA": [0.033, 0.033, 0.036]}, "polarisation_of_the_ions'_shifts_by_formal_charges_uC_per_cm2": {"r²SCAN+rVV10": 15.6, "PBEsol": 16.5, "LDA": 8.7}, "mean_angle_at_the_anions_that_join_octahedra_deg": {"r²SCAN+rVV10": 174.8, "PBEsol": 174.5, "LDA": 177.0}, "as_a_film": {"normal_along_a_b_c": [0.58, 0.58, 0.58], "electrode's_a_A": {"r²SCAN+rVV10": [3.91], "PBEsol": [3.9], "LDA": [3.864]}, "strain_of_a_that_sets_the_plane_percent": {"r²SCAN+rVV10": [-1.03], "PBEsol": [-1.04], "LDA": [-0.94]}, "mean_stress_in_the_plane_GPa": {"r²SCAN+rVV10": -3.6, "PBEsol": -3.5, "LDA": -3.6}, "energy_over_the_stress-free_cell_meV_per_formula_unit": {"r²SCAN+rVV10": 12.8, "PBEsol": 12.5, "LDA": 11.9}}, "what_explains_them_in_r²SCAN+rVV10": {"by_element": {"Sr": {"mean_bond_A": 2.75, "shortest_bond_A": 2.686, "coordination": 11.8, "largest_shift_A": 0.09, "mean_PBEsol_born_charge_along_a_b_c_e": [2.59, 2.59, 2.58]}, "Ba": {"mean_bond_A": 2.8, "shortest_bond_A": 2.746, "coordination": 11.9, "largest_shift_A": 0.06, "mean_PBEsol_born_charge_along_a_b_c_e": [2.77, 2.77, 2.79]}, "Ti": {"mean_bond_A": 1.952, "shortest_bond_A": 1.88, "coordination": 5.7, "largest_shift_A": 0.13, "mean_PBEsol_born_charge_along_a_b_c_e": [6.87, 6.87, 6.85]}, "O": {"largest_shift_A": 0.06, "mean_PBEsol_born_charge_along_a_b_c_e": [-3.18, -3.18, -3.18]}}, "framework's_bonds": {"ideal": 48, "lost": 0, "new": 0}, "valence_edge": {"over_the_mean_potential_at_the_oxygen_cores_eV": 122.14, "elements'_shares": {"O": 0.99}}, "conduction_edge": {"over_the_mean_potential_at_the_oxygen_cores_eV": 124.58, "elements'_shares": {"Ti": 0.92, "O": 0.06}}}, "changes": {"from": "perovskite SrTiO₃ with 4 Ba for Sr in 8 formula units, with its cations in a quasi-random order, as a (111) film at 0% biaxial strain", "1000 over the static permittivity normal to the film": {"r²SCAN+rVV10": 3.6, "PBEsol": 3.6, "LDA": -0.6, "methods_agree_on_the_sign": "no"}, "1000 over the mean static permittivity": {"r²SCAN+rVV10": -1.2, "PBEsol": -1.0, "LDA": -1.5, "methods_agree_on_the_sign": "yes"}, "the permittivity between fields of ±1 MV/cm normal to the film": {"r²SCAN+rVV10": -40.0, "PBEsol": -35.0, "LDA": -28.0, "methods_agree_on_the_sign": "yes"}, "the gap, in eV": {"r²SCAN+rVV10": -0.06, "PBEsol": -0.06, "LDA": -0.07, "HSE06": -0.06, "dielectric-dependent hybrid": -0.09, "methods_agree_on_the_sign": "yes"}}, "r²SCAN+rVV10_structure": {"cell_A": [[7.86, 0.041, 0.045], [0.041, 7.86, 0.045], [0.041, 0.041, 7.864]], "fractional_positions": {"Sr": "0.0030 0.0033 0.0037; 0.0033 0.0030 0.5037; 0.0034 0.5042 0.5041; 0.5042 0.0034 0.0041", "Ba": "0.0014 0.5016 0.0015; 0.5016 0.0014 0.5015; 0.5019 0.5018 0.0018; 0.5018 0.5019 0.5018", "Ti": "0.2528 0.2534 0.2563; 0.2534 0.2528 0.7563; 0.2523 0.7581 0.2552; 0.2525 0.7584 0.7559; 0.7584 0.2525 0.2559; 0.7581 0.2523 0.7552; 0.7577 0.7572 0.2548; 0.7572 0.7577 0.7548", "O": "0.2461 0.2411 0.9967; 0.9974 0.2416 0.2477; 0.2439 0.9975 0.2464; 0.2411 0.2461 0.4967; 0.9975 0.2439 0.7464; 0.2416 0.9974 0.7477; 0.2449 0.7543 0.9968; 0.9975 0.7520 0.2487; 0.2435 0.4964 0.2508; 0.2417 0.7498 0.4967; 0.9974 0.7504 0.7447; 0.2443 0.4961 0.7457; 0.7498 0.2417 0.9967; 0.4961 0.2443 0.2457; 0.7504 0.9974 0.2447; 0.7543 0.2449 0.4968; 0.4964 0.2435 0.7508; 0.7520 0.9975 0.7487; 0.7496 0.7539 0.9968; 0.4964 0.7524 0.2455; 0.7522 0.4964 0.2502; 0.7539 0.7496 0.4968; 0.4964 0.7522 0.7502; 0.7524 0.4964 0.7455"}}, "notes_on_the_results": {"doubts": ["The functionals differ more than twofold on the static permittivity normal to the film.", "The dopants have one of several orientations to the film, the same at every strain. In the stress-free cell, PBEsol's permittivity is 66.7 normal to this plane, and 66.7 to 134 over the planes that are equivalent without dopants or distortions.", "In r²SCAN+rVV10, PBEsol and the LDA a field of 1 MV/cm seems to switch the cell to another polarisation or form, which may even lie slightly lower, so the permittivity between the fields includes that jump, and may not be reversible.", "In r²SCAN+rVV10, PBEsol and the LDA the cell is polar, so its permittivity may be a frozen ferroelectric's, and far from that at room temperature."]}, "run_times": ["a search with the learned potential PET-MAD, 3 runs (20 to 40 atoms): 105 to 240 s each on 16 vCPUs (AMD EPYC).", "PBEsol relaxation in VASP, 5 runs (40 atoms): 302 to 583 s each on 32 vCPUs (AMD EPYC, Intel Xeon).", "PBEsol forces on displaced atoms in VASP, 14 runs (40 atoms): 1,287 to 3,029 s each on 32 vCPUs (AMD EPYC, Intel Xeon).", "PBEsol relaxation in VASP (20 atoms): 1,332 s on 16 vCPUs (AMD EPYC).", "r²SCAN+rVV10 relaxation in VASP, 2 runs (40 atoms): 1,217 to 1,795 s each on 32 vCPUs (AMD EPYC, Intel Xeon).", "PBEsol permittivity and Born charges by perturbation theory in VASP, 3 runs (40 atoms): 2,404 to 9,517 s each on 32 vCPUs (AMD EPYC, Intel Xeon).", "r²SCAN+rVV10 forces on displaced atoms in VASP, 10 runs (40 atoms): 741 to 2,103 s each on 32 vCPUs (AMD EPYC, Intel Xeon).", "r²SCAN+rVV10 relaxation in VASP (20 atoms): 2,132 s on 16 vCPUs (Intel Xeon).", "r²SCAN+rVV10 relaxation under constant forces in VASP, 6 runs (40 atoms): 924 to 1,905 s each on 32 vCPUs (AMD EPYC).", "r²SCAN+rVV10 levels on a fine mesh in VASP (40 atoms): 1,034 s on 32 vCPUs (AMD EPYC).", "PBEsol relaxation under constant forces in VASP, 2 runs (40 atoms): 415 to 928 s each on 32 vCPUs (AMD EPYC, Intel Xeon).", "PBEsol levels on a fine mesh in VASP, 3 runs (40 atoms): 540 to 799 s each on 32 vCPUs (AMD EPYC, Intel Xeon).", "LDA relaxation in VASP, 2 runs (40 atoms): 685 to 1,263 s each on 32 vCPUs (AMD EPYC).", "LDA forces on displaced atoms in VASP, 3 runs (40 atoms): 406 to 1,577 s each on 32 vCPUs (AMD EPYC, Intel Xeon).", "LDA relaxation in VASP (20 atoms): 1,963 s on 16 vCPUs (AMD EPYC).", "LDA permittivity and Born charges by perturbation theory in VASP (40 atoms): 2,778 s on 32 vCPUs (Intel Xeon).", "LDA relaxation under constant forces in VASP, 2 runs (40 atoms): 349 to 986 s each on 32 vCPUs (AMD EPYC, Intel Xeon).", "LDA levels on a fine mesh in VASP (40 atoms): 337 s on 32 vCPUs (Intel Xeon).", "HSE06 single point in VASP, 2 runs (40 atoms): 1,216 to 1,431 s each on 32 vCPUs (AMD EPYC).", "dielectric-dependent hybrid single point in VASP (40 atoms): 1,227 s on 32 vCPUs (AMD EPYC)."]}